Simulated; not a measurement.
{"formula": "CaHf2Zr3N6", "space_group": "C2/m", "property": "plasma frequency and Fermi velocity", "method": {"name": "r²SCAN", "program": "The DFT code and BoltzTraP2 26.3.1", "known_error": "In our tests on 28 metals, its plasma frequencies missed the measured ones by 13% in the median and were mostly too high, most of all in the magnets Fe and FeSn, at 1.7 and 2.6 times the measured."}, "notes": ["BoltzTraP2 interpolated the bands from 8493 irreducible k-points. The sums over the Fermi surface are at 300 K, without spin–orbit coupling. The plasma frequency is Drude's, unscreened. All electrons are taken to have one mean free path λ, which isn't calculated. Correlations that make electrons heavier are left out."], "structure": {"cell": {"a": 14.17, "b": 3.24, "c": 6.534, "beta": 103.31}, "sites": [["Ca", "2a", 0, 0, 0], ["Hf", "4i", 0.335, 0, 0.6666], ["Zr", "2c", 0, 0, 0.5], ["Zr", "4i", 0.3362, 0, 0.1693], ["N", "4i", 0.1693, 0, 0.5786], ["N", "4i", 0.1726, 0, 0.0932], ["N", "4i", 0.496, 0, 0.7338]], "relaxed_in": "r²SCAN", "starting_structure": "a calculated one from the Alexandria database"}, "values": {"plasma_frequency_eV": 4.8, "rms_fermi_velocity_1e5_m_per_s": 6.92, "resistivity_times_mean_free_path_1e-16_ohm_m2": 15.8, "lowest_plasma_frequency_eV": 4.24, "highest_plasma_frequency_eV": 5.32, "resistivity_times_mean_free_path_along_best_axis_1e-16_ohm_m2": 13.3, "resistivity_times_mean_free_path_along_worst_axis_1e-16_ohm_m2": 19.0}, "ground_state": {"method": "r²SCAN", "program": "dft", "energy_above_hull_meV_per_atom": 46, "magnetic_order": "none"}, "notes_on_the_results": {"notes": ["The plasma frequency is 5.32 eV along b, 4.77 at 13° from the normal to the ab plane and 4.24 at 13° from a, with a root mean square of 4.80. On their own k-mesh, these sums have 0.22 states per eV and atom at the Fermi level.", "The resistivity times λ is 13.3 × 10⁻¹⁶ Ω m² along b, 16.0 at 9° from the normal to the ab plane and 19.0 at 9° from a, with a harmonic mean of 15.8."]}, "run_times": {"this_property": ["r²SCAN single point with band energies, 14 runs (12 atoms, 288 k-points): from 12 s (bands at 168 k-points) to 39 s (bands at 1,699 k-points) on 16 vCPUs (AMD EPYC), summing to 5.7 min.", "BoltzTraP2, band interpolation and Boltzmann transport, 4 runs (12 atoms): from 9 s (4 bands, 168 irreducible k-points) to 58 s (5 bands, 2,799 irreducible k-points) on 4 vCPUs (AMD EPYC), summing to 95 s.", "BoltzTraP2, band interpolation and Boltzmann transport (12 atoms, 5 bands, 8,493 irreducible k-points): 3.0 min on 32 vCPUs (AMD EPYC).", "Together these used 3.2 vCPU-hours."]}}